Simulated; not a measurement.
{"formula": "TaNbFe2Sb2", "space_group": "Pm", "property": "Bader charges", "method": {"name": "r²SCAN, with Bader's analysis of the density", "program": "our DFT code", "known_error": "In our tests on over 100 crystals, our DFT code's and VASP's mean charges of an element differed by 0.01 e in the median, and by about 0.3 e at most, in perchlorates, where our DFT code's match a calculation with all the electrons."}, "notes": ["Sites are numbered by element in the order of the structure's list, and are given only where an element's atoms differ by 0.05 e or more.", "A Bader charge is not an oxidation state: in a salt it's usually smaller, and in an alloy it also counts how the atoms share the space.", "Our own script averages the atoms' charges, and gives any maximum of the density on a bond between two like atoms of a non-metal or metalloid to those atoms.", "The values leave out spin–orbit coupling."], "caution": "The crystal's structure or ground state is in some doubt; see the notes after the results.", "structure": {"cell": {"a": 8.371, "b": 4.185, "c": 12.556, "beta": 109.47}, "sites": [["Ta", "1a", 0, 0, 0], ["Ta", "1a", 0.25, 0, 0.5], ["Ta", "1a", 0.5, 0, 0], ["Ta", "1b", 0.125, 0.5, 0.75], ["Nb", "1a", 0.75, 0, 0.5], ["Nb", "1b", 0.375, 0.5, 0.25], ["Nb", "1b", 0.6251, 0.5, 0.7501], ["Nb", "1b", 0.875, 0.5, 0.25], ["Fe", "1a", 0.1876, 0, 0.8751], ["Fe", "1a", 0.4371, 0, 0.3751], ["Fe", "1a", 0.6877, 0, 0.8753], ["Fe", "1a", 0.9381, 0, 0.3752], ["Fe", "1b", 0.0623, 0.5, 0.1246], ["Fe", "1b", 0.3121, 0.5, 0.625], ["Fe", "1b", 0.5622, 0.5, 0.1245], ["Fe", "1b", 0.8131, 0.5, 0.6252], ["Sb", "1a", 0.1249, 0, 0.2499], ["Sb", "1a", 0.3746, 0, 0.75], ["Sb", "1a", 0.6248, 0, 0.2497], ["Sb", "1a", 0.8757, 0, 0.7503], ["Sb", "1b", 0.0006, 0.5, 0.5003], ["Sb", "1b", 0.2499, 0.5, 0.9997], ["Sb", "1b", 0.4995, 0.5, 0.5001], ["Sb", "1b", 0.75, 0.5, 0]], "relaxed_in": "r²SCAN", "starting_structure": "a calculated one from the Open Quantum Materials Database"}, "values": {"mean_charges_e": {"Ta": 1.15, "Nb": 1.08, "Fe": -0.74, "Sb": -0.38}, "charges_of_unlike_sites_e": {"Fe1": -0.78, "Fe2": -0.71, "Fe3": -0.74, "Fe4": -0.71, "Fe5": -0.74, "Fe6": -0.76, "Fe7": -0.74, "Fe8": -0.71}, "mean_basin_volumes_Å3": {"Ta": 15.6, "Nb": 15.2, "Fe": 14.1, "Sb": 22.3}}, "ground_state": {"method": "r²SCAN", "program": "our DFT code", "energy_above_hull_meV_per_atom": 0, "magnetic_order": "none"}, "notes_on_the_results": {"notes": ["The remaining notes are on the crystal's structure and ground state.", "Without spin–orbit coupling, a narrow gap in r²SCAN of a compound of Sb, Te, Hg or Tl can be too wide as well as too narrow."]}, "run_times": {"this_property": ["Our DFT code, r²SCAN single point with Bader charges (24 atoms, 120 k-points): 94 s on 16 vCPUs (AMD EPYC)."]}}